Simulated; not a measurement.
{"formula": "Mg3HgS4", "space_group": "P-43m", "property": "point defect", "of": {"defect": "Al on Mg's site"}, "method": {"name": "r²SCAN supercell at one k-point, searched from several starting structures in PBEsol, corrected for its size, and set against HSE06's band edges", "program": "VASP 6.6.1, with our DFT code for the band edges and the permittivity, and pydefect 0.10.1 for the correction"}, "notes": ["The remaining notes are on the crystal's structure and ground state.", "The gap in r²SCAN is typically 20 to 30% too narrow, by our tests."], "caution": "Some of these results are doubtful; see the notes after them.", "structure": {"cell": {"a": 5.724}, "sites": [["Mg", "3c", 0, 0.5, 0.5], ["Hg", "1a", 0, 0, 0], ["S", "4e", 0.2587, 0.2587, 0.2587]], "relaxed_in": "r²SCAN", "starting_structure": "a calculated one, made by putting other elements into a structure from the Materials Project or the Crystallography Open Database and relaxing it with the learned potential PET-OMat"}, "values": {"host_band_gap_eV": 2.98, "stable_charges": [1, 0], "transition_levels": [{"charges": "+1/0", "above_valence_band_eV": 2.93, "below_conduction_band_eV": 0.04, "kind": "shallow donor"}], "formation_energy_with_fermi_level_at_valence_band_top_eV": {"+1": -1.8, "0": 1.14, "-1": 4.41}, "formation_energy_with_fermi_level_in_mid_gap_eV": -0.31, "growth_for_these_energies": {"favours_the_defect": "most", "chemical_potentials_from_elements_at_0_K_eV": {"Al": -2.51, "Mg": -2.87}, "in_equilibrium_with": ["the phases into which the crystal would decompose, in its place", "elemental Hg", "solid HgS from the Materials Project", "solid MgS from the Materials Project", "solid MgAl₂S₄ from the Materials Project"]}}, "ground_state": {"method": "r²SCAN", "program": "our DFT code", "energy_above_hull_meV_per_atom": 34, "magnetic_order": "none"}, "notes_on_the_results": {"notes": ["Charges from +1 to −3 were calculated, in a supercell of 48 atoms whose images lie 9.9 Å apart. There, at one mean-value k-point, away from Γ, VASP relaxed 15 defect structures with PBEsol, and then, with r²SCAN, the best at each charge that the defect held. A relaxation stops, often at its first step in the second functional, once it is predicted to gain under 4 meV more in the first or 8 meV in the second, and that gain is counted. One that runs out of steps may have up to 50 meV left. The size correction (after Kumagai and Oba) uses a static permittivity of 8.5.", "Aligned by the mean electrostatic potential, HSE06's valence-band top lies 0.41 eV below r²SCAN's, and its conduction-band bottom 0.17 eV above r²SCAN's, whose gap is 2.40 eV with the supercell's settings. These values leave out spin–orbit coupling, which narrows the ground state's gap by 0.02 eV. Unless it is said below, a deep level stays put while those edges move, so its depth changes by that edge's shift.", "The level (+1/0) is shallow: no deeper state of its electron was found by a search that began in PBEsol, and a hydrogen-like model with a calculated band mass of 0.24 free-electron masses binds it by roughly 0.045 eV. No negative state was found to be stable in the gap (though the crossing (+1/−1) lies only 0.13 eV inside the conduction band).", "At a charge of +1, it has 4 S at 2.29 Å, where Mg had 4 S at 2.45 Å.", "At a charge of −1 it or the atoms near it can rearrange, but the best such structure that was found misses being stable by 0.30 eV where it comes nearest: it has 4 S at 2.20 to 2.32 Å, where Mg had 4 S at 2.45 Å, and one Hg atom has moved 1.4 Å off its site.", "These energies put the crystal 34 meV per atom above its competing phases of other formulas, so it is taken as level with them, which narrows the chemical potentials' range or fixes them.", "With the Fermi level at the valence-band top, the formation energy is 8.23 eV at a charge of −2 and 11.67 eV at −3. By these runs those charges are never stable, and in a larger cell the defect may not keep them.", "With the Fermi level less than 1.80 eV above the valence-band top its energy is below zero, so it would form until it had pushed the Fermi level back.", "Only the nearest neighbours are listed, so longer bonds may be left out. HSE06 often makes so wide a gap too narrow, by a few tenths of an eV or, in the widest, by over 2 eV, so levels may lie further from one edge or both than is given, and one just inside the true gap may be missed. The edges' error also passes into the formation energies of charged states, and of those with a shallow or localised carrier.", "Another form of this crystal is 4 meV per atom lower, so this one may be unstable to a distortion that this supercell can't hold."], "on_the_method": {"known_error": "Twenty donors' levels were 0.15 eV from measured ones on average, but the seven deeper than 0.1 eV were 0.4 off and the worst 1.4; formation energies were 0.5 eV off for Schottky and Frenkel pairs, nearly all in halides, and a like calculation of neutral oxygen vacancies was 0.8 eV off."}}, "run_times": {"this_property": ["Our DFT code, r²SCAN single point (8 atoms, 54 k-points): 3 s on 4 vCPUs (AMD EPYC 9R45).", "Our DFT code, HSE06 single point with band energies (8 atoms, 54 k-points, bands at 2 k-points): 20 s on 16 vCPUs (AMD EPYC).", "Our DFT code, r²SCAN single point with band energies (8 atoms, 5×5×5 k-mesh, bands at 4 k-points): 5 s on 4 vCPUs (Intel Xeon 6975P-C).", "Our DFT code, r²SCAN DFPT Γ-point phonons, permittivity and Born charges with their ground state (8 atoms, 5×5×5 k-mesh, further k-points of its own for the field's response): 23 s on 16 vCPUs (AMD EPYC).", "pydefect, finite-size charge corrections, 21 runs: 2 to 3 s each on 4 vCPUs (Intel Xeon), summing to 43 s.", "Its runs, timed or not, include those on the perfect crystal, and any on an element, but not those behind its hull of competing phases."]}}